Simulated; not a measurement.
{"formula": "W3NiB3", "space_group": "Cmcm", "property": "Bader charges", "method": {"name": "r²SCAN, with Bader's analysis of the density", "program": "our DFT code", "known_error": "In our tests on over 100 crystals, our DFT code's and VASP's mean charges of an element differed by 0.01 e in the median, and by about 0.3 e at most, in perchlorates, where our DFT code's match a calculation with all the electrons."}, "notes": ["Sites are numbered by element in the order of the structure's list, and are given only where an element's atoms differ by 0.05 e or more.", "A Bader charge is not an oxidation state: in a salt it's usually smaller, and in an alloy it also counts how the atoms share the space.", "Our own script averages the atoms' charges, and gives any maximum of the density on a bond between two like atoms of a non-metal or metalloid to those atoms.", "Electrons between the atoms, as in an electride, count as an atom's unless the density has a maximum there.", "The values leave out spin–orbit coupling."], "values": {"mean_charges_e": {"W": 0.88, "Ni": -0.28, "B": -0.79}, "charges_of_unlike_sites_e": {"B1": -0.89, "B2": -0.74}, "mean_basin_volumes_Å3": {"W": 12.7, "Ni": 9.8, "B": 8.0}}, "structure": {"cell": {"a": 3.19, "b": 8.399, "c": 10.73}, "sites": [["W", "4c", 0, 0.0019, 0.25], ["W", "8f", 0, 0.2881, 0.1082], ["Ni", "4a", 0, 0, 0], ["B", "4c", 0, 0.7086, 0.25], ["B", "8f", 0, 0.4122, 0.6037]], "relaxed_in": "r²SCAN", "starting_structure": "a calculated one from the Materials Project"}, "ground_state": {"method": "r²SCAN", "program": "our DFT code", "energy_above_hull_meV_per_atom": 0, "magnetic_order": "none"}, "run_times": {"this_property": ["Our DFT code, r²SCAN single point with Bader charges (14 atoms, 648 k-points): 17 s on 16 vCPUs (AMD EPYC)."]}}